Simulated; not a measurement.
{"formula": "Ni2Si", "space_group": "Pnma", "property": "the elastic constants, and the bulk, shear and Young's moduli", "method": {"name": "small strains, starting from the crystal as relaxed in OFR2", "program": "VASP 6.6.1", "run_in": "OFR2", "as_run": ["VASP strained the relaxed crystal, in OFR2."], "in_general": "The cell is strained slightly along each independent direction, its atoms are relaxed, and the elastic constants are read from the stresses, in the ground state's own method and magnetic order. The moduli are Hill's means for a dense polycrystal at 0 K. They say how a perfect crystal gives at first, and nothing of when it yields or breaks. Our DFT code, VASP or ABINIT gives the forces and stresses, and our own scripts fit the constants to them. Outside our DFT code they also relax the atoms, and they correct VASP's stress for its cutoff."}, "notes": ["VASP strained the relaxed crystal, in OFR2."], "values": {"bulk_modulus_in_GPa": 215, "shear_modulus_in_GPa": 69, "Young's_modulus_in_GPa": 186}, "structure": {"cell": {"a": 4.939, "b": 3.692, "c": 6.997}, "sites": [["Ni", "4c", 0.0424, 0.25, 0.2054], ["Ni", "4c", 0.1702, 0.25, 0.5599], ["Si", "4c", 0.2107, 0.25, 0.8856]], "relaxed_in": "OFR2", "starting_structure": "a measured one from the Crystallography Open Database"}, "notes_on_the_results": {"notes": ["Elastic constants in GPa (atoms relaxed under strains of about 2%, x along a and y in the plane of a and b): C₁₁ = 245, C₁₂ = 165, C₁₃ = 160, C₂₂ = 370, C₂₃ = 178, C₃₃ = 361, C₄₄ = 59.2, C₅₅ = 59.7, C₆₆ = 72.8.", "A polycrystal, by Hill's mean: bulk modulus 215 GPa, shear modulus 68.5 GPa, Young's modulus 186 GPa, Poisson's ratio 0.36."]}, "run_times": {"this_calculation": ["The learned potential PET-OMat, finite-difference Hessian to precondition DFT's relaxation, 6 runs (12 atoms): 8 to 14 s each on 4 vCPUs (Intel Xeon), summing to 70 s.", "VASP, OFR2 relaxation in a fixed cell for the elastic constants, 6 runs (12 atoms, 1,728 k-points): from 25 min (3 steps) to 74 min (4 steps) on 32 vCPUs, summing to 4.8 h.", "Together these used 153 vCPU-hours."]}}